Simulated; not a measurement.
{"formula": "BaBeNpS4", "space_group": "P2_1/m", "property": "band gap", "method": {"name": "HSE06, without phonons or spin–orbit coupling", "program": "dft", "known_error": "We have no test on such magnets, and in our tests on four magnetic dioxides of actinides HSE06 missed the measured gap by 0.3 eV on average."}, "notes": ["Spin–orbit coupling, which is left out, splits a partly filled f shell, and may change this gap markedly.", "The remaining notes are on the crystal's structure and ground state.", "A partly filled 5f shell has several states in r²SCAN, and a calculation can end in one that is up to 0.1 eV per atom above the lowest, with another gap and another ranking of the magnetic orders.", "The ground state's moments on neptunium are the spins alone, without the orbital moments that spin–orbit coupling brings. The real moments on neptunium, and their order, may be quite different, or they may vanish.", "r²SCAN puts the filled 5f levels of neptunium too high and the empty ones too low, so the real gap may be much wider than r²SCAN's.", "r²SCAN can choose the wrong magnetic order, or give one to a crystal that really has none."], "caution": "The crystal's structure or ground state is in some doubt; see the notes after the results.", "values": {"band_gap_eV": 1.35, "gap_type": "direct", "valence_top_at": "Γ", "conduction_bottom_at": "Γ", "least_direct_gap_eV": 1.35, "band_gap_with_spin_orbit_eV": null}, "structure": {"cell": {"a": 6.213, "b": 6.404, "c": 8.466, "beta": 108.72}, "sites": [["Ba", "2e", 0.2383, 0.25, 0.4354], ["Be", "2e", 0.7189, 0.25, 0.8231], ["Np", "2e", 0.2679, 0.25, 0.9441], ["S", "2e", 0.9029, 0.25, 0.653], ["S", "2e", 0.9262, 0.25, 0.0711], ["S", "4f", 0.493, 0.5024, 0.784]], "relaxed_in": "r²SCAN", "starting_structure": "a calculated one from the Alexandria database"}, "ground_state": {"method": "r²SCAN", "program": "dft", "energy_above_hull_meV_per_atom": 74, "band_gap_eV": 0.54, "band_gap_with_spin_orbit_eV": 0.56, "magnetic_order": "ferromagnetic", "kind_of_order_is_decided_in_this_method": false}, "notes_on_the_results": {"notes": ["Both edges belong to the majority spin.", "HSE06 with spin–orbit coupling isn't set up here for magnets. The change that the coupling makes in r²SCAN would leave a gap of 1.37 eV, but what it does to this partly filled shell there needn't hold in HSE06.", "The remaining notes are on the crystal's structure and ground state.", "The magnetic order is undecided, since the states that were compared may fill their orbitals differently."]}, "run_times": {"this_property": ["HSE06 single point with band energies, with its SCF unconverged, 2 runs (14 atoms, 24 k-points, bands at 6 k-points, spin-polarised): 2.0 to 2.5 min each on 16 vCPUs (Intel Xeon).", "PBEsol+U single point, 2 runs (14 atoms, 12 k-points, spin-polarised): 12 s to 2.3 min each on 4 vCPUs (Intel Xeon).", "PBEsol+U search for the lowest filling of the orbitals (14 atoms, 12 k-points, spin-polarised, light settings): 3.1 min on 4 vCPUs (Intel Xeon).", "HSE06 single point with band energies (14 atoms, 24 k-points, bands at 6 k-points, spin-polarised): 9.1 min on 16 vCPUs (Intel Xeon).", "Together these used 4.0 vCPU-hours."]}}